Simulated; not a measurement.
{"formula": "Ba3V2S8", "space_group": "R-3m", "property": "dielectric response", "method": {"name": "r²SCAN perturbation theory for the field, and r²SCAN+rVV10 finite displacements for the vibrations, at 0 K", "program": "dft", "known_error": "In our tests against measurements, in r²SCAN, electronic permittivities over 5, in transition metals' compounds, were typically 16% too high (12 crystals)."}, "notes": ["In our tests on crystals that have gaps under 1.5 eV and no Pb or Bi, the electronic permittivity was up to 40% off.", "The indices and the reflectance, at normal incidence, hold well below the gap and above the vibrations, and the polarisability is by Clausius and Mossotti's relation. A single permittivity is a mean over directions, and the single index and the reflectance follow from the mean electronic permittivity. The principal indices are listed lowest first, and the birefringence is their spread.", "Tensors have x along a and y in the plane of a and b, and a Born tensor is that of the atom at its site's listed position, with a row for each direction of the field. An element's sites are numbered in the structure's order.", "The listed frequencies are harmonic, at Γ and transverse, with each degenerate set given once, and a negative one is imaginary. Stability away from Γ wasn't calculated.", "The remaining notes are on the crystal's structure and ground state.", "The gap in r²SCAN+rVV10 is typically 20 to 30% too narrow, by our tests."], "caution": "Some of these results are doubtful; see the notes after them.", "values": {"static_permittivity": null, "electronic_permittivity": 6.38, "ionic_permittivity": null, "refractive_index": 2.53, "principal_refractive_indices": [2.421, 2.577, 2.577], "birefringence": 0.155, "reflectance_below_the_gap": 0.187, "electronic_polarisability_Å3_per_formula_unit": 51.4, "static_permittivity_tensor": null, "electronic_permittivity_tensor": [[6.64, 0, 0], [0, 6.64, 0], [0, 0, 5.86]], "born_charges_e": [{"site": "Ba1", "mean": 2.7, "tensor": [[2.99, 0, 0], [0, 2.99, 0], [0, 0, 2.11]]}, {"site": "Ba2", "mean": 3.21, "tensor": [[2.98, 0, 0], [0, 2.98, 0], [0, 0, 3.68]]}, {"site": "V", "mean": 3.06, "tensor": [[3.33, 0, 0], [0, 3.33, 0], [0, 0, 2.53]]}, {"site": "S1", "mean": -1.74, "tensor": [[-0.77, 0, 0], [0, -0.77, 0], [0, 0, -3.67]]}, {"site": "S2", "mean": -1.96, "tensor": [[-2.86, 0.89, 0.87], [0.89, -1.83, -0.5], [0.73, -0.42, -1.2]]}], "infrared_active_frequencies_cm-1": [-32, 71, 93, 97, 130, 177, 211, 215, 450, 484, 524], "permittivity_that_each_adds": null, "other_optical_frequencies_cm-1": [65, 75, 81, 86, 93, 102, 137, 172, 213, 215, 448, 484, 528], "highest_polar_longitudinal_frequency_cm-1": 554}, "structure": {"cell": {"a": 6.659, "c": 26.192}, "sites": [["Ba", "3a", 0, 0, 0], ["Ba", "6c", 0, 0, 0.2096], ["V", "6c", 0, 0, 0.4077], ["S", "6c", 0, 0, 0.3265], ["S", "18h", 0.1613, 0.8387, 0.1043]], "relaxed_in": "r²SCAN+rVV10", "starting_structure": "a calculated one from the Open Quantum Materials Database"}, "ground_state": {"method": "r²SCAN+rVV10", "program": "dft", "energy_above_hull_meV_per_atom": 0, "magnetic_order": "none"}, "notes_on_the_results": {"notes": ["The static permittivity is too unsure to count as a result. A vibration at Γ is imaginary, at 32i cm⁻¹, so in r²SCAN+rVV10 the crystal would distort, unless zero-point motion or heat holds it. The ions' response holds only at a minimum. Moving the atoms along the vibration at 32i cm⁻¹ would lower the space group to Cm or C2, or further, depending on how its components are combined. From the electrons and the real vibrations alone, the static permittivity would be 14.5 in the plane of a and b and 10.6 along c, with a mean of 13.2. That leaves out a polar vibration that came out imaginary or at zero, so a real crystal's value may be far higher for a field along that vibration's dipole.", "The lowest optical vibration's kinetic energy is 57% Ba and 41% S, and the highest one's 50% V and 50% S.", "By site, the lowest vibration's kinetic energy is 55% Ba1 and 33% S1.", "The structure's symmetry forbids piezoelectricity."]}, "run_times": {"this_property": ["r²SCAN+rVV10 finite-difference Γ-point phonons with their ground state (13 atoms, 49 k-points): 44 s on 16 vCPUs (AMD EPYC).", "r²SCAN DFPT permittivity and Born charges with their ground state (13 atoms, 49 k-points, further k-points of its own for the field's response): 29 s on 16 vCPUs (AMD EPYC).", "Together these used 19 vCPU-minutes."]}}